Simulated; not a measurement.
{"formula": "BaOsO3", "space_group": "Pm-3m", "property": "magnetic moments under pressure", "method": {"name": "r²SCAN, from cells of slightly less and more volume with the shape and atoms relaxed, at 0 K", "program": "dft", "known_error": "In our tests of r²SCAN on three strongly magnetic metals, the net moment's fall with pressure was within 12% of the measured one in two of them, but three times too small in YFe₂, and in 29 crystals whose d ln m/d ln V was 1 or more, another meta-GGA found no magnetic order in half, and typically differed by a factor of two in the rest."}, "notes": ["The values leave out spin–orbit coupling.", "The remaining notes are on the crystal's structure and ground state.", "A real form can lie above another if it is made at high pressure or temperature. DFT can also misrank two forms, as r²SCAN puts rutile above anatase, and hcp Co above bcc.", "Without a U, r²SCAN can turn an insulating oxide or halide with moments into a metal.", "The magnetic orders were compared without spin–orbit coupling, which is strong on Os, and can change which is lowest.", "r²SCAN can give a metal moments that are too large, or that the real one lacks, and can choose the wrong order."], "caution": "The crystal's structure or ground state is in some doubt; see the notes after the results.", "values": {"log_moment_slope_with_log_volume": 0.91, "hydrostatic_bulk_modulus_GPa": 194}, "structure": {"cell": {"a": 4.027}, "sites": [["Ba", "1a", 0, 0, 0], ["Os", "1b", 0.5, 0.5, 0.5], ["O", "3c", 0, 0.5, 0.5]], "relaxed_in": "r²SCAN", "starting_structure": "a calculated one from the Materials Project"}, "ground_state": {"method": "r²SCAN", "program": "dft", "energy_above_hull_meV_per_atom": 96, "magnetic_order": "antiferromagnetic"}, "notes_on_the_results": {"notes": ["With 2% less and more volume (steps of 0.02 in ln V), and the shape and atoms relaxed, in the same magnetic order, the pressure changes by +4.06 and −3.71 GPa, which is a bulk modulus of 194 GPa.", "The integral of the spin density's size, which is 0.36 μB per atom, changes by −1.95% when squeezed and by +1.71% when stretched, so d ln m/d ln V is 0.91.", "The remaining notes are on the crystal's structure and ground state.", "Another structure of this formula, one built by analogy with a form of BaRuO₃, in space group P6_3/mmc, lies 46 meV per atom below the crystal.", "In its magnetic order, a distortion strains the crystal by up to 1.2%, which is averaged out in the structure that is given.", "Spin–orbit coupling takes the ground state's density of states at the Fermi level from 0.20 to 0.41 per eV per atom.", "By the formula's charges, its Os has four 5d electrons, and in an octahedron spin–orbit coupling usually leaves such an ion with no moment (J = 0). So the real crystal may well have no moments on Os, and no order of them. In our tests K₂OsBr₆ and Ba₂YIrO₆ kept their moments even with the coupling, though both are really non-magnetic (Warzanowski et al., doi:10.1103/PhysRevB.108.125120, 2023; and Hammerath et al., arXiv:1707.06027, 2017)."]}, "run_times": {"this_property": ["r²SCAN relaxation in a fixed cell, 5 runs (20 atoms, 324 k-points, spin-polarised): from 19 s (1 step) to 28 s (4 steps) on 16 vCPUs (AMD EPYC), summing to 1.9 min."]}}